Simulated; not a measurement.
{"formula": "KBaRhF6", "space_group": "F-43m", "property": "Bader charges", "method": {"name": "r²SCAN, with Bader's analysis of the density", "program": "our DFT code", "known_error": "In our tests on over 100 crystals, our DFT code's and VASP's mean charges of an element differed by 0.01 e in the median, and by about 0.3 e at most, in perchlorates, where our DFT code's match a calculation with all the electrons."}, "notes": ["A Bader charge is not an oxidation state: in a salt it's usually smaller, and in an alloy it also counts how the atoms share the space.", "Our own script averages the atoms' charges, and gives any maximum of the density on a bond between two like atoms of a non-metal or metalloid to those atoms.", "The remaining notes are on the crystal's structure and ground state.", "In our tests on compounds of Rh, Ir, Pd, Pt or Au with oxygen or a halogen, the gap in r²SCAN was typically 30 to 50% narrower than HSE06's, which may itself be too wide."], "values": {"mean_charges_e": {"K": 0.9, "Ba": 1.75, "Rh": 1.58, "F": -0.71}, "mean_basin_volumes_Å3": {"K": 17.9, "Ba": 23.3, "Rh": 11.2, "F": 13.8}}, "structure": {"cell": {"a": 8.145}, "sites": [["K", "4a", 0, 0, 0], ["Ba", "4b", 0.5, 0.5, 0.5], ["Rh", "4c", 0.25, 0.25, 0.25], ["F", "24g", 0.008, 0.25, 0.25]], "relaxed_in": "r²SCAN", "starting_structure": "a calculated one, made by putting other elements into a structure from the Materials Project or the Crystallography Open Database and relaxing it with the learned potential PET-OMat"}, "ground_state": {"method": "r²SCAN", "program": "our DFT code", "energy_above_hull_meV_per_atom": 4, "magnetic_order": "none"}, "run_times": {"this_property": ["Our DFT code, r²SCAN single point with Bader charges (9 atoms, 7×7×7 k-mesh): 15 s on 4 vCPUs (Intel Xeon)."]}}